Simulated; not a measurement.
{"property": "capture of carriers at a defect's level", "host": "bixbyite In₂O₃", "formula": "In2O3", "space_group": "Ia-3", "defect": "F on a site of O next to Zn on a site of In", "symbol": "F_O–Zn_In", "level": "(+1/0)", "lies_on": "site 2 of In's 2 kinds (6 O at a mean 2.19 Å in the crystal)", "series": ["Capture at the levels of F_O–Zn_In in bixbyite In₂O₃", "Capture at the (+1/0) level of F_O in bixbyite In₂O₃, alone and with a neighbouring defect", "Capture at the (+1/0) level of Zn_In in bixbyite In₂O₃, alone and with a neighbouring defect"], "method": "Every value is calculated by DFT, and not measured, in our plane-wave PAW DFT code. Each is under its method's name: the screened hybrid HSE06; DD-r²SCAN, which is r²SCAN with a share of 1/ε∞ = 0.232 of unscreened exact exchange; the middle-range hybrid HISS; or plain r²SCAN, whose gap is too narrow. The cell has 160 sites, on r²SCAN's lattice, with one mean-value k-point and smooth cutoffs centred on 510 eV (HSE06 and HISS) and 570 eV (DD-r²SCAN and r²SCAN). Each charge's start came from a search of many sites, shapes and spins in r²SCAN and HSE06, on an earlier build. HSE06 relaxed those starts. To find two states that a downhill path joins, one charge's structure is then given the other charge and relaxed. Each method relaxed both states at those spins, and followed each along the line through the minima, with closed shells kept unpolarised. Lower electronic states were searched for at both minima's structures, and not at the other points. The points take a looser SCF tolerance than the default, which moved a test's energy by under 0.2 meV. Where the carrier leaves its orbital on the defect, the difference of the two curves is extended as a straight line. Levels have Kumagai and Oba's correction (Phys. Rev. B 89, 195205), and count from that method's own band edges. The ions beyond the cell are added, as a second vibration that a point charge displaces, to the relaxation energies, Huang–Rhys factors, light, barriers and cross-sections. Cross-sections follow Alkauskas, Yan and Van de Walle (Phys. Rev. B 90, 075202), on each method's anharmonic curves. All take HSE06's electron–phonon coupling with the bands within 26 meV of the edge, uncorrected for the cell's charge, and a point charge's Sommerfeld factor at HSE06's harmonic mean mass. That analysis is by our own code. There is no spin–orbit coupling, dispersion term, vibrational entropy or narrowing of the gap by vibrations.", "lab_check": {"result": "This kind missed most of the marks that were set before it was compared with measurements. Only its levels passed. The figures are HSE06's, mostly for Si, Ge and GaN, and no gate oxide or silicon nitride was checked.", "levels": "Passed in HSE06 and DD-r²SCAN, and missed in the other two. 55 of 57 were found, and missed by 0.13 eV on average (10% of the gap), and by up to 0.67. DD-r²SCAN's missed by 0.13, HISS's by 0.18 and r²SCAN's by 0.28. Differences within a host missed by 0.14 eV, which is 90% of their mean size, though those over 0.2 eV had the right sign in 93% of pairs. The only three in oxides (Ga₂O₃ and ZnO) were all about 0.4 eV too shallow (34 to 71% of their depth). HSE06's gaps of GaN and AlN are 8% too narrow, and the other hybrids' 5 to 16% too wide. Oxides' gaps may be further off.", "relaxation_energies": "Missed. 20 were too large by 0.17 eV on average (53% of the measured mean), as an offset and not a factor, and the other hybrids' were larger still. In GaN about 0.07 eV of that comes from how the measured ones are defined. Changes within a host were good to 28%, and those over 0.1 eV had the right sign in 96% of pairs. Ten phonon energies were 37% too low, largely as they leave out the ions beyond the cell.", "light": "Missed. All 16 energies were too low, by 0.45 eV on average (17%; DD-r²SCAN's missed by 12% and HISS's by 11%) and by up to 1.3 in ZnO, though changes over 0.2 eV within a host all had the right sign. Ten widths in GaN were within 11% on average, but their order was unreliable.", "cross_sections": "Missed badly. 30 of 44 got a value. The 16 that release under three times their relaxation energy were off by a median factor of 10, and by up to 10⁵. The other 14 were off by a median factor of about 6,000, and by up to 10¹⁰ or more, nearly all too low, as were all 7 at attractive centres.", "barriers": "Missed. The cross-sections' own had a value for only 11, which missed by 0.02 eV on average, or as much as their size. Of the 16 classical barriers on the curves, 8 were under 0.1 eV, and the rest were 0.12 to 2.3 eV. So a high barrier or a small cross-section here doesn't show that the real capture is slow."}, "known_error": "A random sample, of 69 levels of 25 defects, was repeated in HSE06 in a cell about twice as large, at one k-point. In gaps over 2 eV the levels moved by 0.3% of the gap on average, the relaxation energies by 1.5% of their mean and the barriers by 5% of theirs. In narrower gaps those were 1.3%, 7% and 27%, the last mostly in a few cases. Cross-sections typically moved under twofold, but at worst by over 10⁵ (in Ge). By the later, fuller set of those repeats, about one in nine distances between the minima, and one in seven Huang–Rhys factors, moved by 10% or more. Searching 26 crossings in all coordinates changed their barriers by about 20% of their mean, and lowered 5 by over 0.1 eV. In a small cell, VASP's HSE06 repeated 172 sums of the two relaxation energies to 0.3% of their mean in the wider gaps, and to 0.5% in the narrower. In one more it ended in another electronic state, and was 55% higher. A barrier that rests on an extended curve is rough. Searching 61 defects again, with three times the random moves, found a lower state at 7 of their 183 stable charges (4%).", "definitions": "Q is the mass-weighted distance along the straight line from the higher charge's minimum (x = 0) to the lower's (x = 1). A charge's relaxation energy is its energy at the other's structure above its own minimum. Its phonon energy is from the cell's curvature along Q about that minimum, and its Huang–Rhys factor counts the phonons in its relaxation. A barrier on the curves is the least classical energy at which the two states meet, with the carrier at its band's edge. Tunnelling or a crossing off the line can make a real activation energy far lower, and a repulsive centre's field adds to it. Marcus's is (released − λ)²/4λ, for the mean relaxation energy λ, where the two are within twofold. A capture is inverted if it releases more than the final charge's relaxation energy. Light's energies are vertical ones, between the level and that band's edge. They're given where they lie in the gap and both charges keep the carrier on the defect, and don't show that it glows. A width is at half height, for a Gaussian. It takes one vibration along the line for all those in the cell, and so is narrower than they would give wherever soft and stiff ones both take part. A cross-section is for direct capture by many phonons alone, into one final structure, and is the coefficient over √(3kT/m), with the density-of-states mass. It leaves out capture through excited or hydrogen-like states, other vibrations, Auger capture and light, so a real one can be far larger. The carrier is taken to be in its band, though many oxides trap holes by themselves. A host's atom between the sites, with an empty site beside it, has sometimes just swung aside by about 1 Å, with its bonds whole. A small v is a vacancy.", "notes_with_values_in_HSE06_unless_they_name_another_method": ["In this host HSE06 traps a hole with no defect, about 0.12 eV from its band's edge. So a defect binds one only by as much as its level is deeper than that.", "Some of these results are doubtful; see the notes after them."], "band_gap_eV": {"HSE06": 2.6, "DD-r²SCAN": 3.52, "HISS": 3.55, "r²SCAN": 1.67}, "level_above_valence_band_eV": {"HSE06": 0.5, "DD-r²SCAN": 0.97, "HISS": 0.89, "r²SCAN": 0.21}, "distance_between_the_minima_u½Å": {"HSE06": 2.41, "DD-r²SCAN": 3.11, "HISS": 3.41, "r²SCAN": 1.35}, "longest_move_of_an_atom_Å": {"HSE06": 0.18, "DD-r²SCAN": 0.27, "HISS": 0.29, "r²SCAN": 0.1}, "part_of_each_relaxation_energy_from_ions_beyond_the_cell_eV": 0.22, "states": [{"charge": 1, "net_spin_μB": 1, "structure_in_HSE06": "One Zn lies on a 6-fold site of In, with 5 O at 2.04 to 2.12 Å and 1 F at 2.58 Å. One F lies on a 4-fold site of O, with 3 In at 2.18 to 2.35 Å, 1 Zn at 2.58 Å and 3 O at 2.72 to 2.80 Å. Those two atoms are 2.58 Å apart.", "relaxation_is_a_rough_one_from_an_extended_curve_in": "r²SCAN", "relaxation_energy_eV": {"HSE06": 0.6, "DD-r²SCAN": 0.74, "HISS": 0.93, "r²SCAN": 0.43}, "phonon_energy_meV": {"HSE06": 25, "DD-r²SCAN": 27, "HISS": 27, "r²SCAN": 33}, "Huang_Rhys_factor": {"HSE06": 18.0, "DD-r²SCAN": 23.0, "HISS": 29.0, "r²SCAN": 9.6}}, {"charge": 0, "net_spin_μB": 0, "structure_in_HSE06": "One Zn lies on a 6-fold site of In, with 5 O at 2.04 to 2.25 Å and 1 F at 2.64 Å. One F lies on a 4-fold site of O, with 3 In at 2.18 to 2.35 Å, 1 Zn at 2.64 Å and 2 O at 2.72 to 2.80 Å. Those two atoms are 2.64 Å apart.", "relaxation_energy_eV": {"HSE06": 1.03, "DD-r²SCAN": 1.37, "HISS": 1.52, "r²SCAN": 0.53}, "phonon_energy_meV": {"HSE06": 35, "DD-r²SCAN": 35, "HISS": 34, "r²SCAN": 37}, "Huang_Rhys_factor": {"HSE06": 26.0, "DD-r²SCAN": 36.0, "HISS": 41.0, "r²SCAN": 11.0}}], "electron_capture": {"reaction": "F_O–Zn_In(+1) + e⁻ → F_O–Zn_In(0)", "centre": "attractive", "energy_released_eV": {"HSE06": 2.1, "DD-r²SCAN": 2.54, "HISS": 2.65, "r²SCAN": 1.46}, "Marcus's_barrier_eV": {"HSE06": 0.51, "DD-r²SCAN": 0.52, "HISS": 0.42, "r²SCAN": 0.49}, "emitted_light_eV": {"HSE06": 1.07, "DD-r²SCAN": 1.17, "HISS": 1.14, "r²SCAN": 0.93}, "its_width_at_0_K_eV": {"HSE06": 0.53, "DD-r²SCAN": 0.54, "HISS": 0.55, "r²SCAN": 0.4}, "absorbed_light_that_frees_the_carrier_eV": {"DD-r²SCAN": 3.28}, "doubts_on_the_cross_section": "The coupling along the line is very weak, as it is where symmetry forbids it, so other vibrations, or a band just past the edge, may carry the capture. With the coupling at F_O–Zn_In(+1) instead, HSE06 gives 5.1e-21 cm². An attractive centre often captures much faster through its hydrogen-like states.", "direct_multiphonon_cross_section_at_300_K_cm²": {"HSE06": 6.8e-19, "DD-r²SCAN": 2.6e-19, "HISS": 3.8e-19, "r²SCAN": 2.4e-20}, "its_range_among_the_hybrids_in_decades": 0.4, "in_HSE06": {"coupling_eV_per_u½Å": 0.0013, "coupling_taken_at": "F_O–Zn_In(0)", "Sommerfeld_factor_at_300_K": 7.3, "coefficient_at_300_K_cm³_per_s": 1.7e-11, "cross_section_cm²": {"150 K": 1.7e-19, "450 K": 1.6e-18}, "its_activation_energy_near_300_K_eV": 0.06}}, "hole_capture": {"reaction": "F_O–Zn_In(0) + h⁺ → F_O–Zn_In(+1)", "centre": "neutral", "energy_released_eV": {"HSE06": 0.5, "DD-r²SCAN": 0.97, "HISS": 0.89, "r²SCAN": 0.21}, "barrier_rests_on_an_extended_curve_in": "r²SCAN", "barrier_on_the_curves_eV": {"HSE06": 0.01, "DD-r²SCAN": 0.04, "HISS": 0.0, "r²SCAN": 0.03}, "Marcus's_barrier_eV": {"HSE06": 0.03, "DD-r²SCAN": 0.0, "HISS": 0.02, "r²SCAN": 0.04}, "emitted_light_eV": {"DD-r²SCAN": 0.24}, "absorbed_light_that_frees_the_carrier_eV": {"HSE06": 1.53, "DD-r²SCAN": 2.35, "HISS": 2.41, "r²SCAN": 0.74}, "doubts_on_the_cross_section": "A value over 8.5e-15 cm² passes what s-wave scattering allows at 300 K, so it only shows that the capture is very fast.", "direct_multiphonon_cross_section_at_300_K_cm²": {"HSE06": 2.1e-13, "DD-r²SCAN": 1.5e-13, "HISS": 4.7e-13, "r²SCAN": 2.2e-14}, "its_range_among_the_hybrids_in_decades": 0.5, "in_HSE06": {"coupling_eV_per_u½Å": 0.067, "coupling_taken_at": "F_O–Zn_In(+1)", "Sommerfeld_factor_at_300_K": 1.0, "coefficient_at_300_K_cm³_per_s": 1.1e-06, "cross_section_cm²": {"150 K": 3.3e-13, "450 K": 1.5e-13}, "its_activation_energy_near_300_K_eV": -0.02}}, "agreement_between_methods": {"the_level_lies": {"in the gap's lower half": "HSE06, DD-r²SCAN, HISS and r²SCAN"}, "the_lower_barrier_on_the_curves_is": {"the hole's": "HSE06, DD-r²SCAN, HISS and r²SCAN"}, "the_electron's_capture_is": {"inverted": "HSE06, DD-r²SCAN, HISS and r²SCAN"}, "the_hole's_capture_is": {"not inverted": "HSE06, HISS and r²SCAN", "inverted": "DD-r²SCAN"}, "range_of_λ_among_the_hybrids_as_percent_of_its_mean": 40}, "atoms_in_HSE06": {"orbital_that_takes_the_carrier": "By Löwdin's projections at x = 0.5 and one k-point, which can make like atoms differ, it has 32% on O3 (mostly p), 30% on O2 (mostly p) and 5% on Zn1 (mostly d), and 5% on the half of the atoms that is furthest from the defect.", "bonds_and_near_distances_that_change_most_Å_from_+1_to_0": ["O2–O3 2.57 → 2.92", "O2–In5 2.403 → 2.200", "In4–O3 2.384 → 2.190", "O4–Zn1 2.115 → 2.246", "O5–Zn1 2.118 → 2.226", "In7–O3 2.270 → 2.194", "O2–In6 2.257 → 2.189"], "columns": "atom | place at x = 0, in Å from the defect's middle | move to x = 1, in Å | moments at x = 0 and 1, in μB | Bader charges likewise", "nearest_atoms": ["Zn1 | -0.39 -0.77 0.96 | -0.14 -0.01 0.01 | 0.02 0.00 | 1.39 1.37", "F1 | 0.39 0.77 -0.96 | 0.00 0.01 0.00 | 0.00 0.00 | -0.81 -0.81", "O1 | 0.40 -1.98 2.40 | -0.03 0.01 -0.02 | 0.00 0.00 | -1.31 -1.31", "O2 | -1.97 -1.45 -0.16 | 0.04 -0.11 -0.14 | 0.41 0.00 | -1.08 -1.30", "O3 | -1.99 0.24 1.77 | 0.03 0.11 0.14 | 0.42 0.00 | -1.07 -1.30", "O4 | 0.78 -1.93 -0.37 | 0.04 -0.03 -0.02 | 0.02 0.00 | -1.29 -1.30", "O5 | 0.75 0.76 1.87 | 0.03 0.02 0.01 | 0.01 0.00 | -1.29 -1.30", "In1 | -0.81 2.38 -1.81 | 0.00 0.00 0.00 | 0.00 0.00 | 2.00 1.99", "In2 | 1.87 -0.68 -1.75 | -0.01 -0.01 0.01 | 0.00 0.00 | 2.00 2.00", "In3 | 1.82 1.95 0.49 | 0.00 0.00 0.01 | 0.00 0.00 | 1.98 1.98", "O6 | 0.43 3.42 -0.33 | 0.00 0.01 0.00 | 0.00 0.00 | -1.30 -1.31", "O7 | 3.09 0.38 -0.33 | 0.00 0.00 0.00 | 0.00 0.00 | -1.30 -1.31", "In4 | -0.71 1.57 3.28 | -0.04 -0.01 -0.01 | 0.00 0.00 | 1.96 1.97", "In5 | -0.70 -2.77 -1.72 | -0.03 0.01 0.02 | 0.00 0.00 | 1.96 1.97", "In6 | -3.32 -3.14 0.47 | 0.04 0.02 -0.04 | 0.00 0.00 | 1.97 1.97", "In7 | -3.33 1.94 1.10 | 0.05 -0.03 0.04 | 0.00 0.00 | 1.98 1.97"]}, "curves_in_HSE06": {"columns": "x | Q in u½Å | the cell's energy in eV above its own minimum, of F_O–Zn_In(+1) | of F_O–Zn_In(0). Brackets mark a point that the curve leaves out, as one charge's electrons are changing their state there or before it, and a dash one that wasn't obtained.", "points": ["-2.07 | -4.99 | 2.637 | –", "-1.59 | -3.83 | 1.433 | (4.779)", "-1.09 | -2.64 | 0.628 | 3.438", "-0.58 | -1.40 | 0.163 | 1.973", "0.00 | 0.00 | 0.000 | 0.805", "0.25 | 0.60 | 0.026 | 0.458", "0.50 | 1.20 | 0.101 | 0.206", "0.75 | 1.81 | 0.218 | 0.052", "1.00 | 2.41 | 0.374 | 0.000", "1.41 | 3.40 | (0.706) | 0.149", "1.82 | 4.37 | – | 0.618", "2.21 | 5.32 | – | 1.424", "2.59 | 6.25 | – | 2.632"]}, "host_crystal": {"primitive_cell_Å": ["5.0785 5.0785 5.0785", "5.0785 -5.0785 -5.0785", "-5.0785 5.0785 -5.0785"], "supercell_matrix": [[-1, 1, 0], [-1, -1, -2], [-1, -2, -1]], "nearest_image_Å": 14.4, "means_over_directions_in_r²SCAN": {"optical_permittivity": 4.31, "static_permittivity": 10.5, "mean_longitudinal_optical_phonon_meV": 70}, "masses_of_one_band_and_valley_in_HSE06": {"electron": {"density_of_states": 0.22, "harmonic_mean": 0.22}, "hole": {"density_of_states": 5.0, "harmonic_mean": 4.4}}}, "notes_on_the_results": {"notes_with_values_in_HSE06_unless_they_name_another_method": ["In DD-r²SCAN the carrier moves to other atoms on the way to the valence band, and the curves follow it. Its first orbital might give a lower barrier.", "With no defect, this host traps two holes in HSE06 as an O–O bond, and this level is little deeper than that, if at all. "]}, "run_times": ["HSE06 relaxation and search for lower electronic states in our DFT code, 3 runs (160 atoms): 25 to 33 s each on one H100.", "HSE06 in our DFT code: both charges' relaxations, the points of both curves, and the searches for lower electronic states (160 atoms): 240 s on one H100.", "HSE06 relaxation of the perfect supercell, and band edges in the primitive cell, in our DFT code (160 atoms): 18 s on one H200.", "HSE06 electron–phonon couplings with the band edges in our DFT code (160 atoms): 252 s on one H100.", "DD-r²SCAN in our DFT code: both charges' relaxations, the points of both curves, and the searches for lower electronic states (160 atoms): 426 s on one H100.", "DD-r²SCAN relaxation of the perfect supercell, and band edges in the primitive cell, in our DFT code (160 atoms): 16 s on one H100.", "HISS in our DFT code: both charges' relaxations, the points of both curves, and the searches for lower electronic states (160 atoms): 352 s on one H100.", "HISS relaxation of the perfect supercell, and band edges in the primitive cell, in our DFT code (160 atoms): 38 s on one H200.", "r²SCAN in our DFT code: both charges' relaxations, the points of both curves, and the searches for lower electronic states (160 atoms): 1,187 s on 32 vCPUs (AMD EPYC 9755).", "r²SCAN relaxation of the perfect supercell, and band edges in the primitive cell, in our DFT code (160 atoms): 84 s on 32 vCPUs (Intel Xeon)."]}